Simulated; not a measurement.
{"formula": "CsErZnSe3", "space_group": "Cmcm", "property": "relaxed structure and ground state", "method": {"name": "MS2", "program": "VASP 6.6.1", "in_general": "The crystal is relaxed with density functional theory in VASP, a plane-wave PAW code, using MS2, a meta-GGA functional, with spin. DFT starts from a learned potential's guess (PET-MAD or PET-OMat) where that lies near the starting structure, and from the starting structure too where the guess goes far. A few collinear magnetic orders are tried wherever a moment survives, and the relaxation keeps the starting symmetry unless such an order lowers it. All this is at 0 K, for perfectly ordered crystals, without zero-point energy, spin–orbit coupling, a Hubbard U or long-range dispersion forces. VASP gives the energies, forces and stresses, and our own optimiser moves the atoms and the cell, with the stress corrected for the finite cutoff. In our tests, runs on one structure settled in states up to 0.17 eV per atom apart, and volumes were up to 8% too small.", "caveats": ["Holding 4f in the core can leave false steps in formation energy against La and Lu, which keep it in the valence. We haven't measured them in MS2. A frozen 4f shell overstates the lanthanides' contraction. In our r²SCAN tests against measured cells, insulators' volumes were typically 2% too large with Pr or Nd and 1 to 2% too small with Dy to Tm, against 0.5% too large with Y, La or Lu.", "Our PAW files hold the 4f electrons of Er in the core, as those of a trivalent ion, so its 4f moments and levels are left out unless a method treats that shell by name."]}, "notes": ["Er is calculated as trivalent, with its 4f electrons held in the core, so their moment and levels are left out.", "Holding 4f in the core can leave false steps in formation energy against La and Lu, which keep it in the valence. We haven't measured them in MS2. A frozen 4f shell overstates the lanthanides' contraction. In our r²SCAN tests against measured cells, insulators' volumes were typically 2% too large with Pr or Nd and 1 to 2% too small with Dy to Tm, against 0.5% too large with Y, La or Lu."], "values": {"volume_Å3_per_atom": 29.66, "density_g_per_cm3": 5.62, "formation_energy_eV_per_atom": -1.477, "band_gap_eV": 2.46, "least_direct_gap_eV": 2.48, "magnetic_order_without_4f_moments": "none"}, "structure": {"cell": {"a": 4.102, "b": 16.077, "c": 10.794}, "sites": [["Cs", "4c", 0, 0.2562, 0.25], ["Er", "4a", 0, 0, 0], ["Zn", "4c", 0, 0.5373, 0.25], ["Se", "4c", 0, 0.9447, 0.25], ["Se", "8f", 0, 0.3848, 0.5581]], "relaxed_in": "MS2", "starting_structure": "a measured one from the Crystallography Open Database", "before_relaxation": {"space_group": "Cmcm", "cell": {"a": 4.117, "b": 15.816, "c": 10.857}, "sites": [["Cs", "4c", 0, 0.2589, 0.25], ["Er", "4a", 0, 0, 0], ["Zn", "4c", 0, 0.5405, 0.25], ["Se", "4c", 0, 0.9456, 0.25], ["Se", "8f", 0, 0.3819, 0.5566]]}}, "measured": ["Measured at 153 K: a = 4.117 Å, b = 15.816 Å and c = 10.857 Å (Mitchell et al., Inorganic Chemistry, 2002; COD 4317674). The relaxed volume is 0.7% larger. In the measured cell, the relaxed fractional coordinates put every atom within 0.06 Å of its measured place."], "notes_on_the_results": {"notes": ["Relaxed CsErZnSe₃: space group Cmcm, 12 atoms in the primitive cell, 29.66 Å³ per atom, 5.62 g/cm³", "Neighbours: Cs has 8 Se (2 at 3.66, 4 at 3.69 and 2 at 3.92 Å). Er has 6 Se (4 at 2.83 and 2 at 2.84 Å) [ErSe₆ octahedron]. Zn has 4 Se (2 at 2.42 and 2 at 2.53 Å) [ZnSe₄ tetrahedron, angles 108 to 118°]. Se1 has 2 Zn at 2.53 Å (108° apart), 2 Er at 2.84 Å and 2 Cs at 3.66 Å. Se2 has 1 Zn at 2.42 Å, 2 Er at 2.83 Å and 3 Cs (2 at 3.69 and 1 at 3.92 Å). The shortest Er–Zn distance is 3.44 Å.", "Formation energy: −1.477 eV per atom, from bcc Cs (space group Im-3m), hcp Er (space group P6_3/mmc), hcp Zn (space group P6_3/mmc) and trigonal Se (space group P3_121).", "Magnetism: no moments survive from a start with parallel spins. Er's 4f moment is left out, since its 4f electrons are held in the core.", "Band gap (MS2): 2.46 eV, indirect, from Γ to the zone-boundary point k = (0, 1, 0). The least direct gap is 2.48 eV, at Γ. Here k is in the reciprocal axes of the conventional cell."]}, "run_times": {"this_calculation": ["The learned potential PET-OMat, first guess at the structure, which DFT may not use (12 atoms): 10 s on 4 vCPUs (AMD EPYC).", "VASP, MS2 single point (12 atoms, 20 k-points, spin-polarised, light settings): 7.5 min on 4 vCPUs (AMD EPYC).", "VASP, MS2 single point (12 atoms, 81 k-points): 3.3 min on 16 vCPUs (AMD EPYC).", "The learned potential PET-OMat, finite-difference Hessian to precondition DFT's relaxation (12 atoms): 15 s on 4 vCPUs (AMD EPYC).", "VASP, MS2 relaxation (12 atoms, 20 k-points, 3 steps): 7.7 min on 16 vCPUs (AMD EPYC).", "VASP, MS2 single point with band energies (12 atoms, 48 k-points, bands at 57 k-points): 9.6 min on 16 vCPUs (AMD EPYC).", "Together these used 6.0 vCPU-hours."]}}